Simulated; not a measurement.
{"material": "amorphous La₀.₇Ga₀.₃O₁.₅ on GaN", "family": "amorphous insulators on GaN and silicon carbide", "design": {"channel": "GaN", "host": "La", "guest": "Ga", "share": 0.3, "nitrogen": 0}, "what": "band alignment of amorphous La₀.₇Ga₀.₃O₁.₅ on GaN(0001)", "method": "The line-up is the mean of 10 stacks in r²SCAN, and the insulator's edges are the median of 6 vibrating cells in dielectric-dependent PBE0. All were quenched with the learned potential PET-MAD. The channel's edges are HSE06's, with spin–orbit coupling. The code is our DFT code, but for the channel's lattice and spin–orbit shift and the permittivity, which are VASP's. The interfaces are abrupt, with no interlayer. A stack has a gap if r²SCAN gives it over 0.3 eV at its one k-point. The others are averaged in, and the barriers are unsound if they are the majority. The optical permittivity is from r²SCAN in VASP.", "check_against_measurements": {"summary": "Barriers for holes were compared with 18 photoemission values from three groups, mostly of simple oxides on GaN. A change of insulator within one group's values was 0.63 eV off, against 1.03 eV for predicting no change, but among the metal oxides alone it was hardly better than predicting no change. Barriers for electrons failed the same check (1.6 eV off, no better than no change), and oxynitrides, the interface's own dipole and the other properties are unchecked.", "properties": {"barrier for holes": {"bar": "missed, with an error in a change of 0.63 eV, where 0.5 was allowed and predicting no change gives 1.03", "least_change_taken_as_resolved": "0.65 eV"}}, "failed": {"barrier for electrons": "an error in a change of 1.63 eV, against a bar of 0.50 and 1.60 for predicting no change"}}, "known_limit": "Against 12 measured cases on GaN and SiC, ten of this method's conduction edges were within about 0.8 eV, as often high as low. MgO's was about 3 eV too low, and that of an oxide of Al and Ti 1.5 eV too high. So a change in the barrier for electrons between insulators was no better than predicting none.", "caveats": ["By our own rule, a cell is partly crystallised if its cations' strongest Bragg peak is over half a perfect crystal's. Glassy ones have 0.15 to 0.4 of it, and some lie between.", "The hybrid's gaps of these glasses can miss those of real films by about 2 eV either way. Silica's is 9.9 eV against a measured 8.9 (Afanas'ev and Stesmans, 2000), and MgO's barriers on GaN are 2.3 eV for holes and 0.1 for electrons, against a measured 1.2 and 2.8 (Supardan and colleagues, 2019)."], "against_photoemission": "This very pair wasn't compared. In the check's La₂O₃ on GaN, the barrier for holes is 0.97 eV below one group's measured value. This design may miss by another amount.", "percent_of_stacks_with_a_gap": 100.0, "channel_gap_ev": 3.154, "values": {"electron_barrier_ev": 1.537, "hole_barrier_ev": 0.615, "insulator_gap_ev": 5.306, "density_g_cm3": 5.766, "optical_permittivity": 3.942}, "standard_errors_of_sampling": {"electron_barrier_ev": 0.072, "hole_barrier_ev": 0.064, "insulator_gap_ev": 0.076, "density_g_cm3": 0.02, "optical_permittivity": 0.013}, "partly_crystallised_but_counted_with_the_rest": {"stacks": "0 of 10", "cells_of_the_glass": "0 of 6"}, "definitions": "The barrier for holes is the channel's valence edge less the insulator's, and that for electrons is the insulator's conduction edge less the channel's. By our own rule, the glass's valence edge passes over one filled level for every 20 anions, which in oxides usually puts it 0.2 to 0.7 eV under the highest, and with nitrogen can put it further. Its conduction edge passes over up to as many empty levels that are spread over fewer than ten atoms.", "run_times": ["r²SCAN and HSE06 on the channel's crystal in our DFT code (4 atoms): 11 s on 16 vCPUs (Intel Xeon).", "melt, quench and vibrations of the glass with PET-MAD, 6 runs (100 atoms): 1,603 to 2,159 s each on 4 vCPUs (AMD EPYC).", "r²SCAN relaxation of the glass in our DFT code, 6 runs (100 atoms): 119 to 457 s each on 16 vCPUs (AMD EPYC, Intel Xeon).", "levels of the glass in our DFT code, once with HSE06 and twice with dielectric-dependent PBE0, 6 runs (100 atoms): 349 to 1,596 s each on 16 vCPUs (AMD EPYC, Intel Xeon).", "melt and quench of the insulator on the channel with PET-MAD, 10 runs (277 atoms): 1,409 to 2,857 s each on 16 vCPUs (AMD EPYC).", "r²SCAN relaxation of the stack in our DFT code, 10 runs (367 atoms): 384 to 1,024 s each on 16 vCPUs (AMD EPYC, Intel Xeon)."]}